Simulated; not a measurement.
{"formula": "Sr3Al2Bi4", "space_group": "C2/c", "property": "surface energy and band edges", "of": {"face": "(1 0 -1)", "termination": "AlBi, with Sr at 0.12 Å beneath it as cut"}, "method": {"name": "r²SCAN+rVV10 on a slab, with HSE06 for the band edges that are marked so", "program": "dft", "known_error": "In our tests on ten faces, ionisation energies were on average 0.4 eV off in HSE06 and 0.8 in r²SCAN, and up to 1.1 and 1.7 too low (MgO), and seven faces' affinities 0.3 and 0.4 eV off on average, and up to 0.9 and 1.2; the surface energy is untested."}, "notes": ["The cut breaks 8.6 Sr–Bi (3.29 to 3.72 Å) and 2.2 Al–Bi (2.74 Å) bonds per nm², for the two new faces together.", "The slab is bare and stoichiometric. A learned potential (PET-OMat) chose its cut and starting positions, from which r²SCAN+rVV10 relaxed it, with its middle held. A reconstruction may have been missed.", "The remaining notes are on the crystal's structure and ground state.", "The ground state's two gaps alone don't show whether spin–orbit coupling has inverted the bands.", "Without spin–orbit coupling, the gap in r²SCAN+rVV10 of a compound of Pb, Bi or Po can be far wider than the real one, as it is in PbTe and Bi₂Te₃.", "With spin–orbit coupling a gap in r²SCAN+rVV10 is usually too narrow, unless the bands are inverted, so it needn't be nearer the real one than the gap without."], "caution": "Some of these results are doubtful; see the notes after them.", "values": {"surface_energy_J_per_m2": 0.46, "ionisation_energy_eV": 3.65, "electron_affinity_eV": 3.12, "ionisation_energy_hse06_eV": 3.68, "electron_affinity_hse06_eV": 3.05, "gap_at_face_eV": 0.53, "tensile_surface_stress_averaged_over_directions_N_per_m": 0.3, "outer_atoms_move_out_from_slab_middle_A": {"Bi": -0.24, "Al": -1.42}}, "structure": {"cell": {"a": 14.705, "b": 11.455, "c": 7.319, "beta": 91.61}, "sites": [["Sr", "4e", 0, 0.1002, 0.25], ["Sr", "8f", 0.1235, 0.375, 0.9766], ["Al", "8f", 0.2059, 0.1229, 0.5804], ["Bi", "8f", 0.1111, 0.3278, 0.4783], ["Bi", "8f", 0.1542, 0.0889, 0.9329]], "relaxed_in": "r²SCAN+rVV10", "starting_structure": "a calculated one from the Alexandria database", "slab": {"atoms": 108, "thickness_A": 19.9, "surface_cell": {"a": 11.46, "b": 16.24, "gamma": 90.0}}}, "ground_state": {"method": "r²SCAN+rVV10", "program": "dft", "energy_above_hull_meV_per_atom": 13, "magnetic_order": "none"}, "notes_on_the_results": {"notes": ["Relaxing moves Al atoms by up to 1.5 Å, so the values are of a face that has rearranged, and may no longer end as it was cut.", "The values leave out spin–orbit coupling, which takes the crystal's gap from 0.53 to 0.12 eV, and can move both band edges. If it inverts the bands, the real face may have states that cross the gap."]}, "run_times": {"this_property": ["The learned potential PET-OMat, first guess at the structure, which DFT may not use (18 atoms): 9 s on 4 vCPUs (AMD EPYC).", "The learned potential PET-OMat, screening and relaxations of candidate slabs, 3 runs (at most 128 atoms): from 95 s (1 face) to 9.2 min (13 faces) on 16 vCPUs (AMD EPYC), summing to 13 min.", "r²SCAN+rVV10 relaxation in a fixed cell, 10 runs (cell with vacuum): from 35 s (36 atoms, 12 k-points, 4 steps) to 4.7 min (108 atoms, 4 k-points, 9 steps) on 16 vCPUs (Intel Xeon), summing to 17 min.", "r²SCAN+rVV10 single point, 18 runs: from 12 s (18 atoms, 4×4×4 k-mesh) to 2.7 min (108 atoms, 6 k-points, cell with vacuum) on 16 vCPUs, summing to 17 min.", "r²SCAN+rVV10 single point with band energies, 7 runs: from 9 s (18 atoms, 36 k-points, bands at 1 k-point) to 5.1 min (108 atoms, 6 k-points, bands at 12 k-points, cell with vacuum) on 16 vCPUs (Intel Xeon), summing to 15 min.", "HSE06 single point with band energies (18 atoms, 36 k-points, bands at 1 k-point): 30 s on 32 vCPUs (Intel Xeon).", "HSE06 single point, 5 runs (cell with vacuum): from 2.5 min to 6.1 min (both of those: 36 atoms, 6 k-points) on 16 vCPUs (Intel Xeon), summing to 19 min.", "Together these used 22 vCPU-hours.", "These runs were for 5 cuts of its faces together."]}}